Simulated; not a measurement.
{"material": "HfO2 with Mg on 9.38% of the cation sites and compensating vacancies on 4.69% of the O sites, stress-free", "series": ["Fluorite oxides with 3 Mg on cation sites and 3 anion vacancies, in a cell of 32 formula units, stress-free: the host changes", "HfO2 with 3 X on cation sites and 3 anion vacancies, in a cell of 32 formula units, stress-free: the element X changes", "HfO2 with n Mg on cation sites and n anion vacancies, in a cell of 32 formula units, stress-free: the number n changes"], "method": "Plane-wave PAW DFT in our DFT code, with static nuclei, in a neutral periodic cell of 32 formula units, Hf29Mg3O61. Structures were searched with the learned potential PET-MAD, which also proposed the steps, and relaxed on r²SCAN+rVV10's forces at the k-point (¼, ¼, ¼). Values in r²SCAN, PBEsol and LDA are each relaxed again in that functional, on its own lattice, and HSE06's are single points on the r²SCAN+rVV10 structures. Energies, gaps and charges are taken on four k-points that include Γ, after a search for lower electronic states, which also tries spin in the main method, and in the others if the gap is narrow. A gap is between the last filled and the first empty level there, a defect's included. The smooth cutoff is centred at 570 eV, or 510 eV in HSE06. The cell's edges are free and its angles held, but for the monoclinic phase's own. The polar phase's long axis is a, its polar and spacer layers alternate along b, and its polar axis is c. Space groups are those of the pure oxides. Each phase was tested for a plateau by relaxing its atoms further, towards 0.001 eV/Å, and then its cell if they moved, and any fall of over 0.5 meV per formula unit was kept. The cations are in one fixed quasi-random arrangement. Coordinations are Hoppe's effective ones, with their weighted bond lengths. PET-MAD tried each compensating vacancy or guest anion on each site in turn, separately in each stress-free phase. With several such vacancies that reaches only a few of their arrangements, so a phase's lowest one may lie several to tens of meV per formula unit under the one that is given. The search for the tetragonal phase leans against forms in which Hf and Zr lose their eighth bond, and of two searches for a sevenfold phase, one that keeps it whole is preferred to one that half collapses. Two cells' levels are lined up by the mean electrostatic potential at their O atoms. There is no vibrational, surface or interface energy.", "known_errors": ["The checks against measurements give mean differences, for r²SCAN+rVV10 unless another method is named. Our marks were set beforehand. A value's is in brackets, and changes between compositions or stresses have to be within 50% of their size, with 80% going the right way.", "The polar phase's lattice constants, against measured ones of HfO2 with Ce, Y or Zr and of ZrO2: 0.6% off on 16 values (mark 1%). This met our marks.", "The HSE06 gap, against a film of Hf0.5Zr0.5O2: 6% too high on 1 value (mark 10%). This met our marks.", "The tetragonal phase's energy over the monoclinic's at 0 K, against the heats of that change in hot HfO2 and ZrO2: 28% too high on 2 values (mark 30%); the change is 98% off. This missed our marks.", "Whether the dopants with which one lab found a high remanent polarisation (Y, La, Sr, Ba, Nd, Sm and Er) favour polar over monoclinic HfO2, at 6.25%, more than those with a low one (Al, Ga, In, Mg, Co and Ni): 42 of 42 pairs go the right way. This met our marks. The order within either group wasn't tested.", "Which way HfO2's phases move with more Y, Sr, Ba, Mg or Ce, against experiment: 5 of 6 go the right way. This met our marks. The wrong one is Mg's.", "Other dopants weren't checked, nor the effects of vacancies or strain.", "VASP's r²SCAN+rVV10 differs by 6% on 23 energies (of 36 meV per formula unit on average).", "In undoped crystals, on 33 energies (of 47 meV per formula unit on average), the differences from the RPA are 6% for r²SCAN+rVV10, 33% for r²SCAN, 13% for PBEsol, 35% for LDA and 50% for HSE06.", "A doped cell's stress-free phases are searched twice, the second time harder. So a lower form may remain.", "Another quasi-random arrangement of the dopants changed 84 energies between phases by 24% on average, and 28 meV per formula unit at most."], "doubts": ["Some of these results are doubtful; see the notes after them."], "energy_over_the_polar_phase_meV_per_formula_unit": {"monoclinic (P2₁/c)": {"r²SCAN+rVV10": -35.8, "r²SCAN": -52.5, "PBEsol": -50.9, "LDA": -39.8, "HSE06": -62.1, "methods_agree_on_the_sign": "yes"}, "antipolar orthorhombic (Pbca)": {"r²SCAN+rVV10": -12.2, "r²SCAN": -12.4, "PBEsol": -14.2, "LDA": -14.0, "HSE06": -12.5, "methods_agree_on_the_sign": "yes"}, "tetragonal (P4₂/nmc)": {"r²SCAN+rVV10": -24.0, "r²SCAN": -21.5, "PBEsol": -25.4, "LDA": -32.2, "HSE06": -25.3, "methods_agree_on_the_sign": "yes"}}, "lowest_of_these": {"r²SCAN+rVV10": "monoclinic", "r²SCAN": "monoclinic", "PBEsol": "monoclinic", "LDA": "monoclinic", "HSE06": "monoclinic"}, "r²SCAN+rVV10_over_the_polar_phase_in_two_other_quasi_random_arrangements_searched_once_meV_per_formula_unit": [{"monoclinic": -32.8, "antipolar": -30.2, "tetragonal": -28.1, "Pbcn": 81.1}, {"monoclinic": -54.6, "antipolar": -18.0, "tetragonal": -31.1}], "changes": {"from": "HfO2, stress-free", "the monoclinic (P2₁/c) phase's energy over the polar phase's, in meV per formula unit": {"r²SCAN+rVV10": 8.4, "r²SCAN": 9.2, "PBEsol": 9.9, "LDA": 9.8, "HSE06": 7.2, "methods_agree_on_the_sign": "yes"}, "the antipolar orthorhombic (Pbca) phase's energy over the polar phase's, in meV per formula unit": {"r²SCAN+rVV10": 7.6, "r²SCAN": 3.6, "PBEsol": 2.5, "LDA": 4.6, "HSE06": 0.9, "methods_agree_on_the_sign": "too close to tell"}, "the tetragonal (P4₂/nmc) phase's energy over the polar phase's, in meV per formula unit": {"r²SCAN+rVV10": -105.3, "r²SCAN": -104.2, "PBEsol": -100.7, "LDA": -100.5, "HSE06": -102.5, "methods_agree_on_the_sign": "yes"}, "the polar phase's gap, in eV": {"r²SCAN+rVV10": -0.84, "r²SCAN": -0.78, "PBEsol": -0.74, "LDA": -0.75, "HSE06": -0.89, "methods_agree_on_the_sign": "yes"}, "the polar phase's last filled and first empty levels, in eV": {"HSE06": [0.17, -0.73]}}, "phases": {"polar orthorhombic (Pca2₁)": {"search": "PET-MAD relaxed 347 starts, of which 230 kept this phase, and r²SCAN+rVV10 refined 16.", "r²SCAN+rVV10": {"a_b_c_A": [5.187, 5.02, 5.05], "volume_per_cation_site_A3": 32.87, "by_element": {"Mg": {"coordination": 5.2, "bond_A": 2.089, "bader_charge_e": 1.76}, "Hf": {"coordination": 6.5, "bond_A": 2.12, "bader_charge_e": 2.72}, "O": {"coordination": 3.4, "bond_A": 2.118, "bader_charge_e": -1.38}}, "mean_anion_shifts_from_fluorite_A": {"tetragonal_along_a": 0.302, "polar_along_c": 0.231, "antipolar_along_c": 0.239}, "rms_shift_from_the_pure_phase_A": 0.19}, "r²SCAN": {"a_b_c_A": [5.204, 5.032, 5.064]}, "PBEsol": {"a_b_c_A": [5.185, 5.021, 5.05]}, "LDA": {"a_b_c_A": [5.134, 4.98, 5.006]}, "gap_eV": {"r²SCAN+rVV10": 4.14, "r²SCAN": 4.2, "PBEsol": 3.64, "LDA": 3.62, "HSE06": 5.25}, "lowest_sites_found": [{"what": "anion vacancy", "bonded_sites": ["Hf", "Hf", "Mg"], "nearest_dopant_A": 2.2, "nearest_vacancy_A": 2.8}, {"what": "anion vacancy", "bonded_sites": ["Hf", "Hf", "Mg"], "nearest_dopant_A": 2.0, "nearest_vacancy_A": 3.0}, {"what": "anion vacancy", "bonded_sites": ["Hf", "Hf", "Mg", "Mg"], "nearest_dopant_A": 2.1, "nearest_vacancy_A": 2.8}]}, "monoclinic (P2₁/c)": {"search": "PET-MAD relaxed 211 starts, of which 210 kept this phase, and r²SCAN+rVV10 refined 14.", "r²SCAN+rVV10": {"a_b_c_A": [5.268, 5.111, 5.124], "angles_deg": [90.0, 90.0, 99.2], "volume_per_cation_site_A3": 34.04, "by_element": {"Mg": {"coordination": 5.7, "bond_A": 2.107, "bader_charge_e": 1.77}, "Hf": {"coordination": 6.5, "bond_A": 2.115, "bader_charge_e": 2.71}, "O": {"coordination": 3.4, "bond_A": 2.116, "bader_charge_e": -1.38}}}, "r²SCAN": {"a_b_c_A": [5.285, 5.126, 5.135], "angles_deg": [90.0, 90.0, 99.3]}, "PBEsol": {"a_b_c_A": [5.269, 5.112, 5.129], "angles_deg": [90.0, 90.0, 99.5]}, "LDA": {"a_b_c_A": [5.22, 5.067, 5.088], "angles_deg": [90.0, 90.0, 99.5]}, "gap_eV": {"r²SCAN+rVV10": 4.21, "r²SCAN": 4.25, "PBEsol": 3.71, "LDA": 3.68, "HSE06": 5.34}, "last_filled_and_first_empty_levels'_shifts_from_the_polar_phase_eV": {"HSE06": [-0.15, -0.06]}, "lowest_sites_found": [{"what": "anion vacancy", "bonded_sites": ["Hf", "Hf", "Mg"], "nearest_dopant_A": 2.0, "nearest_vacancy_A": 6.1}, {"what": "anion vacancy", "bonded_sites": ["Hf", "Hf", "Mg"], "nearest_dopant_A": 2.0, "nearest_vacancy_A": 3.9}, {"what": "anion vacancy", "bonded_sites": ["Hf", "Hf", "Mg"], "nearest_dopant_A": 2.1, "nearest_vacancy_A": 3.9}]}, "antipolar orthorhombic (Pbca)": {"search": "PET-MAD relaxed 211 starts, of which 204 kept this phase, and r²SCAN+rVV10 refined 12.", "r²SCAN+rVV10": {"a_b_c_A": [5.169, 5.006, 5.082], "volume_per_cation_site_A3": 32.88, "by_element": {"Mg": {"coordination": 5.6, "bond_A": 2.119, "bader_charge_e": 1.77}, "Hf": {"coordination": 6.6, "bond_A": 2.121, "bader_charge_e": 2.72}, "O": {"coordination": 3.4, "bond_A": 2.122, "bader_charge_e": -1.38}}}, "r²SCAN": {"a_b_c_A": [5.182, 5.021, 5.096]}, "PBEsol": {"a_b_c_A": [5.17, 5.006, 5.082]}, "LDA": {"a_b_c_A": [5.124, 4.963, 5.037]}, "gap_eV": {"r²SCAN+rVV10": 4.61, "r²SCAN": 4.64, "PBEsol": 4.09, "LDA": 4.07, "HSE06": 5.79}, "last_filled_and_first_empty_levels'_shifts_from_the_polar_phase_eV": {"HSE06": [-0.21, 0.33]}, "lowest_sites_found": [{"what": "anion vacancy", "bonded_sites": ["Hf", "Hf", "Mg"], "nearest_dopant_A": 2.0, "nearest_vacancy_A": 2.8}, {"what": "anion vacancy", "bonded_sites": ["Hf", "Hf", "Mg"], "nearest_dopant_A": 2.0, "nearest_vacancy_A": 2.8}, {"what": "anion vacancy", "bonded_sites": ["Hf", "Hf", "Hf"], "nearest_dopant_A": 4.4, "nearest_vacancy_A": 4.7}]}, "tetragonal (P4₂/nmc)": {"search": "PET-MAD relaxed 299 starts, of which 266 kept this phase, and r²SCAN+rVV10 refined 18.", "r²SCAN+rVV10": {"a_b_c_A": [5.084, 5.069, 5.064], "volume_per_cation_site_A3": 32.62, "by_element": {"Mg": {"coordination": 5.3, "bond_A": 2.114, "bader_charge_e": 1.77}, "Hf": {"coordination": 6.7, "bond_A": 2.13, "bader_charge_e": 2.73}, "O": {"coordination": 3.5, "bond_A": 2.132, "bader_charge_e": -1.38}}, "rms_shift_from_the_pure_phase_A": 0.4, "share_of_Hf_and_Zr_with_eight_bonds_of_those_that_vacancies_allow": 0.33}, "r²SCAN": {"a_b_c_A": [5.101, 5.083, 5.079]}, "PBEsol": {"a_b_c_A": [5.082, 5.069, 5.063]}, "LDA": {"a_b_c_A": [5.035, 5.024, 5.017]}, "gap_eV": {"r²SCAN+rVV10": 4.81, "r²SCAN": 4.81, "PBEsol": 4.25, "LDA": 4.25, "HSE06": 6.0}, "last_filled_and_first_empty_levels'_shifts_from_the_polar_phase_eV": {"HSE06": [-0.23, 0.52]}, "note": "It's nearer to the cubic phase than to the tetragonal one, and that shift is from the cubic one.", "lowest_sites_found": [{"what": "anion vacancy", "bonded_sites": ["Hf", "Hf", "Hf", "Mg"], "nearest_dopant_A": 2.2, "nearest_vacancy_A": 3.6}, {"what": "anion vacancy", "bonded_sites": ["Hf", "Hf", "Hf", "Mg"], "nearest_dopant_A": 2.2, "nearest_vacancy_A": 3.6}, {"what": "anion vacancy", "bonded_sites": ["Hf", "Hf", "Hf", "Hf"], "nearest_dopant_A": 4.2, "nearest_vacancy_A": 5.7}]}, "non-polar orthorhombic (Pbcn)": {"search": "PET-MAD relaxed 339 starts, of which 238 kept this phase, and r²SCAN+rVV10 refined 6.", "not_found": "In r²SCAN+rVV10 it relaxed to a structure nearer to the polar phase. It ended 0.16 Å rms from the pure polar phase, with 0 atoms over 0.7 Å from its sites, and 12% of the way to another variant of it. That end lies at +17.5 meV per formula unit from the polar phase."}}, "r²SCAN+rVV10_structure_of_the_polar_phase": {"cell_A": [[10.373, 0.0, 0.0], [0.0, 10.041, 0.0], [0.0, 0.0, 10.1]], "fractional_positions": {"Mg": "0.0193 0.9980 0.0134; 0.2334 0.5121 0.2417; 0.5307 0.5090 0.5165", "Hf": "0.0154 0.0083 0.4935; 0.9884 0.2411 0.2371; 0.9830 0.2395 0.7469; 0.0206 0.5109 0.0016; 0.0026 0.5160 0.5058; 0.9870 0.7380 0.2505; 0.9804 0.7490 0.7587; 0.2339 0.0117 0.2471; 0.2264 0.0058 0.7553; 0.2500 0.2357 0.9866; 0.2707 0.2263 0.5024; 0.2356 0.5084 0.7410; 0.2640 0.7439 0.9991; 0.2536 0.7520 0.5166; 0.5120 0.0114 0.0014; 0.5188 0.9973 0.4989; 0.4965 0.2457 0.2632; 0.4844 0.2435 0.7518; 0.5131 0.5104 0.9965; 0.4927 0.7471 0.2430; 0.4854 0.7355 0.7453; 0.7421 0.0110 0.2413; 0.7337 0.0099 0.7514; 0.7681 0.2411 0.9974; 0.7689 0.2417 0.4947; 0.7253 0.5077 0.2489; 0.7332 0.5077 0.7530; 0.7702 0.7451 0.9989; 0.7609 0.7394 0.5007", "O": "0.1355 0.1386 0.1211; 0.1232 0.1570 0.3729; 0.1318 0.1388 0.6213; 0.1163 0.1463 0.8679; 0.0990 0.3933 0.1624; 0.0819 0.3979 0.6493; 0.1799 0.4062 0.9103; 0.1289 0.6532 0.1248; 0.1365 0.6161 0.3834; 0.1253 0.6447 0.6309; 0.1178 0.6410 0.8742; 0.0686 0.9104 0.2014; 0.1894 0.9199 0.4320; 0.0689 0.9052 0.6697; 0.1797 0.9044 0.9255; 0.3815 0.1432 0.1308; 0.3785 0.1002 0.3798; 0.3829 0.1031 0.6249; 0.3626 0.1028 0.8777; 0.3490 0.3623 0.3619; 0.3250 0.3428 0.6611; 0.4222 0.3433 0.9292; 0.3826 0.6041 0.1396; 0.3774 0.6058 0.6036; 0.3667 0.6054 0.8703; 0.3256 0.8542 0.1685; 0.4257 0.8205 0.4251; 0.3163 0.8384 0.6852; 0.4364 0.8391 0.9283; 0.6352 0.1471 0.1257; 0.6204 0.1356 0.3750; 0.6336 0.1431 0.6217; 0.6104 0.1449 0.8763; 0.5584 0.4074 0.1692; 0.6583 0.3874 0.4116; 0.5705 0.4064 0.6872; 0.6797 0.4104 0.9306; 0.6330 0.6449 0.1226; 0.6069 0.6381 0.3723; 0.6350 0.6434 0.6278; 0.6172 0.6471 0.8748; 0.5694 0.9152 0.1784; 0.6828 0.9046 0.4238; 0.5643 0.9065 0.6766; 0.6805 0.9153 0.9329; 0.8833 0.1055 0.1182; 0.8716 0.1053 0.3701; 0.8844 0.1051 0.6190; 0.8575 0.1198 0.8623; 0.8229 0.3443 0.1752; 0.9401 0.3463 0.4173; 0.8241 0.3494 0.6627; 0.9321 0.3476 0.9199; 0.8835 0.6010 0.1275; 0.8593 0.6025 0.3766; 0.8811 0.6089 0.6293; 0.8666 0.6060 0.8773; 0.8196 0.8357 0.1826; 0.9404 0.8291 0.4363; 0.8139 0.8424 0.6782; 0.9286 0.8440 0.9282"}}, "notes_on_the_results": {"doubts": ["The cell that is listed as tetragonal is so only on average. It has distorted with the cell's own period, and only 33% of the Hf and Zr that could have eight bonds keep them. An undistorted tetragonal phase would lie higher."]}, "run_times": ["one phase's search with PET-MAD, and its r²SCAN+rVV10 relaxations in our DFT code, 15 runs (93 atoms): 1,262 to 3,297 s each on 4 vCPUs (AMD EPYC).", "one phase's search with PET-MAD, and its r²SCAN+rVV10 relaxations in our DFT code, 5 runs (93 atoms): 2,642 to 6,514 s each on 8 vCPUs (AMD EPYC).", "tighter r²SCAN+rVV10 relaxations of the phases in our DFT code, 13 runs (93 atoms): 54 to 200 s each on 8 vCPUs (AMD EPYC, Intel Xeon).", "r²SCAN+rVV10 single points in our DFT code, with a search for lower electronic states and Bader charges (93 atoms): 662 s on 16 vCPUs (AMD EPYC).", "the phases, bands and saddle relaxed again in r²SCAN, in our DFT code, with steps from PET-MAD (93 atoms): 269 s on 8 vCPUs (AMD EPYC).", "tighter r²SCAN relaxations of the phases in our DFT code (93 atoms): 227 s on 8 vCPUs (AMD EPYC).", "r²SCAN single points in our DFT code, with a search for lower electronic states (93 atoms): 207 s on 16 vCPUs (AMD EPYC).", "the phases, bands and saddle relaxed again in PBEsol, in our DFT code, with steps from PET-MAD (93 atoms): 138 s on 8 vCPUs (AMD EPYC).", "tighter PBEsol relaxations of the phases in our DFT code (93 atoms): 172 s on 8 vCPUs (AMD EPYC).", "PBEsol single points in our DFT code, with a search for lower electronic states (93 atoms): 62 s on 16 vCPUs (AMD EPYC).", "the phases, bands and saddle relaxed again in LDA, in our DFT code, with steps from PET-MAD (93 atoms): 175 s on 8 vCPUs (AMD EPYC).", "tighter LDA relaxations of the phases in our DFT code (93 atoms): 163 s on 8 vCPUs (AMD EPYC).", "LDA single points in our DFT code, with a search for lower electronic states (93 atoms): 152 s on 16 vCPUs (Intel Xeon).", "HSE06 single points in our DFT code, with a search for lower electronic states (93 atoms): 43 s on one H200.", "r²SCAN+rVV10 single points in our DFT code, with a search for lower electronic states, 2 runs (93 atoms): 150 to 254 s each on 8 vCPUs (AMD EPYC)."]}